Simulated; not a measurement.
{"formula": "Y3C2Sb", "space_group": "P6_3/mmc", "property": "plasma frequency and Fermi velocity", "method": {"name": "r²SCAN", "program": "The DFT code and BoltzTraP2 26.3.1", "known_error": "In our tests on 28 metals, its plasma frequencies missed the measured ones by 13% in the median and were mostly too high, most of all in the magnets Fe and FeSn, at 1.7 and 2.6 times the measured."}, "notes": ["BoltzTraP2 interpolated the bands from 8109 irreducible k-points. The sums over the Fermi surface are at 300 K, without spin–orbit coupling. The plasma frequency is Drude's, unscreened. All electrons are taken to have one mean free path λ, which isn't calculated. Correlations that make electrons heavier are left out.", "These are the figures of the magnetic order that is given, and can change much with that order."], "caution": "The crystal's structure or ground state is in some doubt; see the notes after the results.", "values": {"plasma_frequency_eV": 4.11, "rms_fermi_velocity_1e5_m_per_s": 4.91, "resistivity_times_mean_free_path_1e-16_ohm_m2": 20.9, "lowest_plasma_frequency_eV": 0.94, "highest_plasma_frequency_eV": 4.99, "resistivity_times_mean_free_path_along_best_axis_1e-16_ohm_m2": 14.9, "resistivity_times_mean_free_path_along_worst_axis_1e-16_ohm_m2": 103, "spin_polarisation_of_current_percent": 2}, "structure": {"cell": {"a": 3.618, "c": 21.595}, "sites": [["Y", "2a", 0, 0, 0], ["Y", "4f", "1/3", "2/3", 0.1292], ["C", "4f", "1/3", "2/3", 0.5729], ["Sb", "2b", 0, 0, 0.25]], "relaxed_in": "r²SCAN", "starting_structure": "a calculated one from the Open Quantum Materials Database"}, "ground_state": {"method": "r²SCAN", "program": "dft", "energy_above_hull_meV_per_atom": 178, "magnetic_order": "ferromagnetic", "kind_of_order_is_decided_in_this_method": false}, "notes_on_the_results": {"notes": ["The plasma frequency is 4.99 eV in the ab plane and 0.94 along c, with a root mean square of 4.11.", "The resistivity times λ is 14.9 × 10⁻¹⁶ Ω m² in the ab plane and 103 along c, with a harmonic mean of 20.9.", "The mean plasma frequency is 2.93 eV for the majority spin and 2.88 eV for the minority spin, which add in squares. In these sums the two spins have 0.06 and 0.49 states per eV and atom, with root-mean-square velocities of 10.8 and 3.64 × 10⁵ m/s. With one relaxation time, the current's spin polarisation is 2%, in favour of the majority spin.", "These figures aren't quite converged: between the two densest k-meshes that were used, the lowest, the middle and the highest plasma frequency differ by 0.09, 0.00 and 0.00 eV.", "The remaining notes are on the crystal's structure and ground state.", "The magnetic order is undecided, since a rougher run with opposed spins, which are slight within the atomic spheres, ended near or below parallel spins and wasn't followed up. DFT often gives a metal weak moments that the real one lacks, so this one's may not be real."]}, "run_times": {"this_property": ["r²SCAN single point with band energies, 24 runs (12 atoms, 588 k-points, spin-polarised): from 16 s (bands at 42 k-points) to 1.9 min (bands at 585 k-points) on 16 vCPUs (Intel Xeon), summing to 22 min.", "BoltzTraP2, band interpolation and Boltzmann transport, 5 runs (12 atoms): from 12 s (18 bands, 42 irreducible k-points) to 24 s (19 bands, 1,170 irreducible k-points) on 4 vCPUs (AMD EPYC), summing to 78 s.", "BoltzTraP2, band interpolation and Boltzmann transport, 2 runs (12 atoms, 19 bands): 2.8 min (3,192 irreducible k-points) and 7.1 min (8,109 irreducible k-points) on 32 vCPUs.", "Together these used 11 vCPU-hours."]}}